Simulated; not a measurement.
{"formula": "ZnGaAlS4", "space_group": "I-4", "property": "Bader charges", "method": {"name": "r²SCAN, with Bader's analysis of the density", "program": "our DFT code", "known_error": "In our tests on over 100 crystals, our DFT code's and VASP's mean charges of an element differed by 0.01 e in the median, and by about 0.3 e at most, in perchlorates, where our DFT code's match a calculation with all the electrons."}, "notes": ["A Bader charge is not an oxidation state: in a salt it's usually smaller, and in an alloy it also counts how the atoms share the space.", "Our own script averages the atoms' charges, and gives any maximum of the density on a bond between two like atoms of a non-metal or metalloid to those atoms.", "The remaining notes are on the crystal's structure and ground state.", "The gap in r²SCAN is typically 20 to 30% too narrow, by our tests."], "values": {"mean_charges_e": {"Zn": 0.97, "Ga": 1.33, "Al": 2.34, "S": -1.16}, "mean_basin_volumes_Å3": {"Zn": 13.2, "Ga": 12.3, "Al": 5.3, "S": 28.9}}, "structure": {"cell": {"a": 5.311, "c": 10.383}, "sites": [["Zn", "2a", 0, 0, 0], ["Ga", "2c", 0, 0.5, 0.25], ["Al", "2b", 0, 0, 0.5], ["S", "8g", 0.2406, 0.2466, 0.6284]], "relaxed_in": "r²SCAN", "starting_structure": "a calculated one from the Materials Project"}, "ground_state": {"method": "r²SCAN", "program": "our DFT code", "energy_above_hull_meV_per_atom": 3, "magnetic_order": "none"}, "run_times": {"this_property": ["Our DFT code, r²SCAN single point with Bader charges (7 atoms, 245 k-points): 21 s on 4 vCPUs (Intel Xeon)."]}}